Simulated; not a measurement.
{"formula": "C2H5KN3O3PS2", "space_group": "P-1", "property": "Seebeck coefficient against doping and temperature", "of": {"carriers": "electrons"}, "method": {"name": "Boltzmann equation at a constant relaxation time, on HSE06's bands with spin–orbit coupling, as our own script fitted them to its levels and r²SCAN's", "program": "The DFT code and BoltzTraP2 26.3.1", "known_error": "In our only tests with gaps over 1 eV in r²SCAN, on three oxides and TiCoSb, whose gaps reach 2.2 eV, it fell short of all 14 measured coefficients, typically by a third. Our checks add no k-points between the lines that a note describes, so a value can occasionally be off by several times what they show, above all where many bands cross near an edge, as in a supercell."}, "notes": ["Each mass is that of one parabolic band with as many electrons and the same conductivity or Seebeck coefficient.", "The values without an axis are for grains of all orientations side by side. In so low a symmetry the axes are the conductivity's principal ones, which are found anew at each doping and temperature.", "While one sign of carrier conducts, the coefficient depends on how the relaxation time changes with energy, and not on its length. The second set of values has scattering in proportion to the density of states, which in doped crystals missed measurements by more, nearly always falling short, and sometimes had the wrong sign.", "The highest power factor is sought among the dopings of 10¹⁷ to 10²¹ per cm³ that give the coefficient the carriers' own sign, and leave the Fermi level within 0.5 eV of the gap.", "Doping only moves the Fermi level in the static crystal's bands, which is crude at 10²¹ per cm³. Phonon drag and polarons are left out, and whether the crystal can be so doped or so heated isn't calculated.", "The remaining notes are on the crystal's structure and ground state.", "The gap in r²SCAN+rVV10 is typically 20 to 30% too narrow, by our tests."], "caution": "Some of these results are doubtful; see the notes after them.", "values": {"net_doping_per_cm3": [1e+18, 1e+19, 1e+20, 1e+21], "seebeck_coefficient_microvolt_per_K": {"300 K": [-676, -477, -280, -87], "600 K": [-727, -528, -330, -130], "900 K": [-751, -553, -354, -152]}, "seebeck_coefficient_with_scattering_by_density_of_states_microvolt_per_K": {"300 K": [-650, -451, -255, -72], "600 K": [-711, -513, -315, -119], "900 K": [-742, -543, -345, -145]}, "seebeck_coefficient_by_axis_microvolt_per_K": {"best conducting": {"300 K": [-685, -487, -289, -96], "600 K": [-727, -528, -329, -124], "900 K": [-742, -544, -345, -138]}, "second": {"300 K": [-671, -472, -273, -70], "600 K": [-734, -536, -338, -149], "900 K": [-774, -576, -378, -184]}, "third": {"300 K": [-635, -436, -238, -47], "600 K": [-704, -506, -308, -123], "900 K": [-749, -551, -353, -162]}}, "conductivity_over_relaxation_time_1e18_per_ohm_m_s": {"300 K": [0.0049, 0.049, 0.48, 3.8], "600 K": [0.0035, 0.035, 0.34, 2.8], "900 K": [0.0026, 0.026, 0.26, 2.2]}, "conductivity_over_relaxation_time_by_axis_1e18_per_ohm_m_s": {"best conducting": {"300 K": [0.0095, 0.094, 0.93, 8.1], "600 K": [0.007, 0.07, 0.69, 5.9], "900 K": [0.0052, 0.052, 0.51, 4.3]}, "second": {"300 K": [0.0035, 0.035, 0.35, 2.6], "600 K": [0.0025, 0.025, 0.24, 2.0], "900 K": [0.002, 0.02, 0.2, 1.8]}, "third": {"300 K": [0.0017, 0.017, 0.16, 0.87], "600 K": [0.00093, 0.0093, 0.089, 0.65], "900 K": [0.00066, 0.0066, 0.065, 0.54]}}, "fermi_level_above_the_conduction_band_bottom_eV": {"300 K": [-0.15, -0.09, -0.03, 0.06], "600 K": [-0.35, -0.23, -0.11, 0.03], "900 K": [-0.56, -0.38, -0.2, 0.0]}, "conductivity_mass_in_electron_masses": {"300 K": [5.7, 5.7, 5.9, 7.3], "600 K": [8.1, 8.1, 8.3, 9.9], "900 K": [11, 11, 11, 13]}, "seebeck_mass_in_electron_masses": {"300 K": [4.1, 4.1, 4.0, 3.0], "600 K": [3.0, 3.0, 3.0, 2.5], "900 K": [2.5, 2.5, 2.4, 2.1]}, "highest_power_factor_over_relaxation_time_1e10_W_per_m_K2_s": {"300 K": 4.8, "600 K": 5.7, "900 K": 5.5}, "doping_at_that_power_factor_per_cm3": {"300 K": 3e+20, "600 K": 5e+20, "900 K": 6e+20}, "seebeck_coefficient_at_that_power_factor_microvolt_per_K": {"300 K": -182, "600 K": -193, "900 K": -197}, "gap_of_these_bands_eV": 4.7}, "structure": {"cell": {"a": 6.591, "b": 6.744, "c": 10.273, "alpha": 89.79, "beta": 75.93, "gamma": 81.79}, "sites": [["K", "2i", 0.1599, 0.3774, 0.2155], ["C", "2i", 0.2089, 0.9686, 0.6238], ["C", "2i", 0.3056, 0.2896, 0.53], ["P", "2i", 0.4112, 0.1792, 0.761], ["O", "2i", 0.114, 0.8267, 0.6131], ["O", "2i", 0.2965, 0.4063, 0.4378], ["O", "2i", 0.4178, 0.6853, 0.8929], ["N", "2i", 0.1831, 0.1377, 0.5499], ["N", "2i", 0.3446, 0.9666, 0.7042], ["N", "2i", 0.4332, 0.3008, 0.614], ["H", "2i", 0.078, 0.1402, 0.4902], ["H", "2i", 0.3385, 0.5715, 0.9058], ["H", "2i", 0.3536, 0.8457, 0.7658], ["H", "2i", 0.3883, 0.7512, 0.9817], ["H", "2i", 0.4664, 0.5924, 0.4065], ["S", "2i", 0.1665, 0.3106, 0.9014], ["S", "2i", 0.3103, 0.8688, 0.1988]], "relaxed_in": "r²SCAN+rVV10", "starting_structure": "a calculated one from the Materials Project"}, "ground_state": {"method": "r²SCAN+rVV10", "program": "dft", "energy_above_hull_meV_per_atom": 96, "magnetic_order": "none"}, "notes_on_the_results": {"notes": ["The electrons are so heavy that they may hop rather than move in bands, which the calculation assumes.", "The bands are r²SCAN's, corrected by a fit to HSE06's own levels at 37 k-points. Near the edges the fit misses a point that is left out of it by about 1 meV, on average.", "The bands have a gap of 4.70 eV, against a gap of 3.88 eV in r²SCAN with spin–orbit coupling.", "Within 0.3 eV of their bottom, the conduction bands have minima at the zone-boundary point k = (0.5, 0, 0.5) (one valley) and at the zone-boundary point k = (0.5, 0, 0) (one valley, 0.16 eV higher). Here k is in the reciprocal axes of the conventional cell. Valleys with a barrier of under 15 meV between them count as one. Where two bands cross, the interpolation can make the crossing look like a valley.", "The sums count the calculated bands' states within 1.2 eV of the band edges, with BoltzTraP2's limit on the Fermi function's argument (fd._FD_XMAX) set to 60. For the second set, our script finds the mean squared velocity at each energy in bins of 0.005 meV, on up to eight randomly shifted k-meshes.", "BoltzTraP2 interpolated the bands from 182 k-points that symmetry leaves distinct, and misses further points near the edges by about 1 meV. The crystal's lattice planes lie up to 10.0 Å apart, so each k-point near a band edge was put on a line of 12 across the zone, at right angles to those planes. As a check, the sums were repeated with lines of half as many, and with a Fourier series that is smoother from one line to the next, each time with other random shifts. That changes the given tables of Seebeck coefficients and conductivities by 2% or less, with a coefficient's size taken as at least 86 μV/K and at most 500."]}, "run_times": {"this_property": ["r²SCAN single point, 2 runs (34 atoms): 11 s (24 k-points) and 17 s (90 k-points) on 16 vCPUs (AMD EPYC).", "r²SCAN single point with band energies, 2 runs (34 atoms, 24 k-points): 11 s (bands at 44 k-points) and 28 s (bands at 109 k-points) on 16 vCPUs (AMD EPYC).", "r²SCAN+SOC single point with band energies, 3 runs (34 atoms, 24 k-points): from 16 s (bands at 7 k-points) to 63 s (bands at 40 k-points) on 16 vCPUs, summing to 2.2 min.", "Gaussian-process model of a hybrid's correction to the bands, 3 runs: 1 to 2 s each on 4 vCPUs (AMD EPYC), summing to 5 s.", "HSE06+SOC single point with band energies, 3 runs (34 atoms, 12 k-points, light settings): from 60 s (bands at 9 k-points) to 2.0 min (bands at 12 k-points) on 32 vCPUs, summing to 4.5 min.", "r²SCAN+SOC single point with band energies, 2 runs (34 atoms, 24 k-points, bands at 71 k-points): 2.3 to 3.6 min each on 16 vCPUs (Intel Xeon).", "BoltzTraP2, band interpolation and Boltzmann transport, 3 runs (34 atoms, 11 bands): from 19 s (92 irreducible k-points) to 21 s (182 irreducible k-points) on 4 vCPUs (AMD EPYC), summing to 60 s.", "BoltzTraP2, band interpolation and search for valleys (34 atoms, 11 bands, 46 irreducible k-points): 5 s on 4 vCPUs (AMD EPYC).", "Together these used 4.9 vCPU-hours."]}}